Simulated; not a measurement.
{"film": "amorphous In–Ga oxide (In:Ga = 3:1)", "defect": "an oxygen vacancy", "method": "Plane-wave PAW DFT in VASP 6.6.1, with the potentials In_d, Ga_d_GW, Zn, O and H, at 450 eV, in a periodic amorphous cell of about 72 metal atoms, made self-consistent at the one k-point (¼, ¼, ¼). Each run begins with a rough one in PBEsol, which in a charged cell gives a BRMIX warning, as it starts from neutral atoms. Every run is a single point at a structure that r²SCAN relaxed in our DFT code, in a cell that a learned potential had quenched. A defect's structure is a minimum from a search about one site. It needn't be the lowest there, nor its charge the stable one. The cell has one defect for about 100 O, and a uniform background cancels any charge. Its O are matched to the perfect film's by the least movement, which also names any vacant site, and a distance from the defect is from the nearest of that site and its H. r²SCAN and LAK are meta-GGAs, and HSE06 is a screened hybrid. A hyperfine coupling, as ESR or ENDOR sees it, is between the cell's one unpaired electron and a nucleus, with the atoms at rest, scalar relativity and no spin–orbit coupling. It has an isotropic (Fermi contact) part and a dipolar one, and its principal values include both. The core's polarisation is included for O, and left out for the metals. The nuclear g-factors are 5.586 for ¹H, −0.758 for ¹⁷O, 1.231 for ¹¹⁵In, 1.344 for ⁶⁹Ga and 0.350 for ⁶⁷Zn, from PySCF's table. An atom's spin is that within its own sphere, so the atoms' spins add up to less than one, and H's small sphere holds only about 37% of a neutral H atom's. The spread is the share of the atoms over which the spin lies, by the participation ratio of their spins' sizes. The pattern's standard deviation is that in field of all the ESR lines together, resolved splittings included, from the couplings of all the cell's In, Ga and H, taken as those isotopes, over all directions, at a g of 2 and in a much greater field. It isn't one line's width, and where one nucleus gives most of it, ESR may see separate lines. In, Ga and Zn count as bonded to O within 2.65, 2.35 and 2.5 Å, and to H within 2.45, 2.2 and 2.25, and H to O within 1.3.", "film's_making": "The film is modelled by 8 cubic, periodic and stoichiometric cells of 180 atoms, with no surface and no hydrogen of their own. A learned potential cooled each from a melt, at 10 K/ps from 1,900 to 700 K, at no pressure. r²SCAN relaxed the cells to zero pressure, though a cube keeps a shear stress of about 1 GPa, and aged them: it put a vacancy (neutral, and +2) or a proton at each O, or a hydride beside each metal atom, relaxed, undid that and relaxed again, and kept any form that was over 0.04 eV lower with no O–O or metal–metal bond. A wider search can still find lower ones. A sputtered or ALD film isn't made so, and its structure may differ.", "known_errors": "Such a form is almost never the stable one, and many sites have none. Of about 2,100, 99% lay over the mean of the two neighbouring charges in HSE06, and a neutral H atom by 1.7 to 3.2 eV. In eight small radicals in r²SCAN, each element's largest principal values were on average within 3% of those of PySCF with all electrons. In another, whose spin lies in a p orbital of O, r²SCAN's isotropic part there was 50% too large, and HSE06's 4%. At a Zn with spin in its d shell, the core's term that is left out can exceed the isotropic coupling. In six defects' cells in r²SCAN, four k-points moved the largest isotropic coupling by at most 3%, though in three the gap closed, so a larger cell, which wasn't tried, might not hold the electron so. LAK's and HSE06's values are at r²SCAN's structure, and would differ at their own. No second code has repeated a film.", "lab_check": "Against the largest principal values at ten nuclei, of interstitial Zn in ZnSe, H in CaF₂, muonium in MgO and the radicals ZnH, GaO and InO, HSE06's median miss was 5%, with eight within 30%, which passes our bars of 15% and three quarters. r²SCAN's was 5%, and LAK's 6%. But the only Ga and In among them, in GaO and InO, were 46 and 68% too small in HSE06, 30 and 44% in r²SCAN, and 10 and 12% in LAK. We found no measured coupling of a vacancy, or in a film.", "series": "Hyperfine couplings: oxygen vacancies in amorphous In–Ga oxide (In:Ga = 3:1)", "cell": {"name": "cell 8, site 134", "atoms_with_no_defect": "In54 Ga18 O108", "side_Å": 13.25, "film's_density_g/cm³": 6.51}, "charge": "+1", "metals_about_the_vacant_site_in_the_perfect_film": "In2Ga", "atoms_within_4_Å_of_the_defect_or_described_below,_by_their_numbers_in_this_cell,_xyz_in_Å": "the vacant site: 0.00 0.00 0.00; Ga 69: 0.57 0.24 -1.63; In 13: -1.62 1.54 0.37; O 102: -0.62 0.94 2.05; In 3: -0.85 -2.16 0.37; O 81: 0.08 -1.82 2.19; O 152: 2.24 -0.48 -1.73; O 111: -2.36 0.99 -1.44; O 92: -1.64 -2.05 -1.57; O 72: 0.26 1.84 -2.43; In 52: 1.69 -0.51 2.57; O 143: 0.78 -2.93 -0.76; O 151: -2.60 -1.25 1.39; O 123: -0.01 -0.80 -3.18; O 119: 0.91 3.17 0.95; O 148: 3.14 -0.79 1.15; Ga 58: 0.43 2.41 2.55; Ga 70: 0.01 -2.68 -2.53; In 38: 3.01 -2.12 -0.41; In 51: -1.62 -0.83 3.29; O 154: 1.88 1.42 3.13; In 12: 1.58 3.46 -2.71", "electrons": "one more than O²⁻, OH⁻, H⁻ and H₂ need", "spin's_spread": {"r²SCAN": 0.039, "LAK": 0.038, "HSE06": 0.034}, "atom_with_the_most_spin_in_its_sphere": {"r²SCAN": "Ga 69", "LAK": "Ga 69", "HSE06": "Ga 69"}, "nuclei,_which_are_any_H_and_the_atoms_with_the_most_spin_or_contact_density": [{"nucleus": "⁶⁹Ga of atom 69", "neighbours": "O at 1.82, 1.82 and 1.95 Å; nearest metal In at 3.05 Å", "from_the_defect_Å": 1.74, "in_the_perfect_film": "O at 1.81, 1.82, 1.82 and 1.96 Å; nearest metal In at 3.05 Å", "moved_from_there_Å": 0.11, "spin_in_s,_p_and_d": {"r²SCAN": "0.090 0.107 0.006", "LAK": "0.093 0.107 0.006", "HSE06": "0.093 0.110 0.009"}, "isotropic_coupling_MHz": {"r²SCAN": 1716, "LAK": 1808, "HSE06": 1750}, "principal_values_MHz": {"r²SCAN": [1647, 1650, 1852], "LAK": [1734, 1736, 1954], "HSE06": [1679, 1681, 1890]}}, {"nucleus": "¹⁷O of atom 152", "neighbours_(and_how_many_O_each_metal_has)": "Ga at 1.82 Å (3 O), In at 2.19 Å (6 O), In at 2.24 Å (6 O), In at 2.56 Å (6 O)", "from_the_defect_Å": 2.87, "in_the_perfect_film": "Ga at 1.82 Å (4 O), In at 2.16 Å (6 O), In at 2.23 Å (6 O), In at 2.44 Å (6 O)", "moved_from_there_Å": 0.15, "spin_in_s,_p_and_d": {"r²SCAN": "0.004 0.064 0.000", "LAK": "0.004 0.070 0.000", "HSE06": "0.004 0.062 0.000"}, "isotropic_coupling_MHz": {"r²SCAN": -33.5, "LAK": -36.7, "HSE06": -32.2}, "principal_values_MHz": {"r²SCAN": [-20.5, -20.7, -59.2], "LAK": [-23.6, -23.8, -62.8], "HSE06": [-19.5, -19.9, -57.2]}}, {"nucleus": "¹⁷O of atom 111", "neighbours_(and_how_many_O_each_metal_has)": "In at 2.03 Å (4 O), In at 2.18 Å (5 O), In at 2.20 Å (5 O)", "from_the_defect_Å": 2.93, "in_the_perfect_film": "In at 2.06 Å (5 O), In at 2.14 Å (5 O), In at 2.14 Å (5 O)", "moved_from_there_Å": 0.11, "spin_in_s,_p_and_d": {"r²SCAN": "0.004 0.054 0.000", "LAK": "0.004 0.057 0.000", "HSE06": "0.005 0.052 0.000"}, "isotropic_coupling_MHz": {"r²SCAN": -35.9, "LAK": -37.3, "HSE06": -36.5}, "principal_values_MHz": {"r²SCAN": [-24.9, -25.6, -57.2], "LAK": [-26.7, -27.0, -58.3], "HSE06": [-25.4, -26.3, -57.7]}}, {"nucleus": "¹¹⁵In of atom 3", "neighbours": "O at 2.07, 2.10, 2.13, 2.22 and 2.23 Å; nearest metal Ga at 2.89 Å", "from_the_defect_Å": 2.35, "in_the_perfect_film": "O at 2.10, 2.12, 2.15, 2.17, 2.25 and 2.36 Å; nearest metal Ga at 2.93 Å", "moved_from_there_Å": 0.21, "spin_in_s,_p_and_d": {"r²SCAN": "0.004 0.007 0.006", "LAK": "0.002 0.006 0.007", "HSE06": "0.005 0.008 0.006"}, "isotropic_coupling_MHz": {"r²SCAN": 111, "LAK": 58, "HSE06": 120}, "principal_values_MHz": {"r²SCAN": [98, 100, 135], "LAK": [44, 46, 83], "HSE06": [105, 108, 148]}}, {"nucleus": "¹¹⁵In of atom 13", "neighbours": "O at 2.03, 2.05, 2.15 and 2.21 Å; nearest metal Ga at 3.12 Å", "from_the_defect_Å": 2.26, "in_the_perfect_film": "O at 2.06, 2.09, 2.18, 2.22 and 2.27 Å; nearest metal Ga at 3.08 Å", "moved_from_there_Å": 0.11, "spin_in_s,_p_and_d": {"r²SCAN": "0.002 0.003 0.008", "LAK": "-0.001 0.001 0.009", "HSE06": "0.002 0.004 0.008"}, "isotropic_coupling_MHz": {"r²SCAN": 59.5, "LAK": -8.1, "HSE06": 63.3}, "principal_values_MHz": {"r²SCAN": [48.1, 52.9, 77.4], "LAK": [10.9, -15.4, -19.8], "HSE06": [50.9, 54.7, 84.4]}}, {"nucleus": "¹¹⁵In of atom 12", "neighbours": "O at 2.08, 2.09, 2.10, 2.14 and 2.20 Å; nearest metal In at 3.16 Å", "from_the_defect_Å": 4.67, "in_the_perfect_film": "O at 2.09, 2.09, 2.09, 2.14 and 2.20 Å; nearest metal In at 3.15 Å", "moved_from_there_Å": 0.03, "spin_in_s,_p_and_d": {"r²SCAN": "0.002 0.001 0.001", "LAK": "0.002 0.001 0.001", "HSE06": "0.002 0.001 0.001"}, "isotropic_coupling_MHz": {"r²SCAN": 55.2, "LAK": 42.8, "HSE06": 51.3}, "principal_values_MHz": {"r²SCAN": [52.9, 53.3, 59.5], "LAK": [40.4, 40.9, 47.2], "HSE06": [48.9, 49.2, 55.7]}}], "ESR_pattern's_standard_deviation_mT": {"whole": {"r²SCAN": 70.8, "LAK": 73.0, "HSE06": 72.1}, "without_the_nucleus_that_adds_most": {"r²SCAN": 17.3, "LAK": 10.3, "HSE06": 17.3}}, "run_times": ["r²SCAN single point with spin, and hyperfine couplings, in VASP (179 atoms): 1,334 s on 16 vCPUs (Intel Xeon).", "LAK single point with spin, and hyperfine couplings, in VASP (179 atoms): 4,464 s on 16 vCPUs (AMD EPYC).", "HSE06 single point with spin, and hyperfine couplings, in VASP (179 atoms): 2,795 s on 32 vCPUs (Intel Xeon)."]}